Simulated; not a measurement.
{"formula": "ZnPdBr6", "space_group": "C2/m", "property": "refractive index and optical absorption", "method": {"name": "r²SCAN+rVV10 by independent particles, moved to HSE06's gap, without excitons, local fields, phonons or spin–orbit coupling", "program": "dft", "known_error": "In our tests on 54 crystals with direct gaps over 1.2 eV, it missed the refractive index measured below the gap by 3% on average, while Abbe numbers were about a quarter too high, and absorption near the edge was often only half the measured."}, "notes": ["Local fields would lower the index and the absorption most for light polarised perpendicular to its chains.", "The onsets share the error of HSE06's gap. In our tests on nine compounds of Pd, Pt or Ir without moments, none an oxide, fluoride or chloride, HSE06 missed the measured gap by 0.3 eV on average, either way."], "caution": "The crystal's structure or ground state is in some doubt; see the notes after the results.", "structure": {"cell": {"a": 7.905, "b": 10.412, "c": 6.398, "beta": 110.46}, "sites": [["Zn", "2a", 0, 0, 0], ["Pd", "2c", 0, 0, 0.5], ["Br", "4i", 0.2693, 0, 0.3856], ["Br", "8j", 0.1285, 0.1659, 0.7929]], "relaxed_in": "r²SCAN+rVV10", "starting_structure": "a calculated one from the Alexandria database"}, "values": {"refractive_index_at_long_wavelengths": 2.73, "electronic_permittivity": 7.44, "refractive_index_at_589_nm": 3.08, "refractive_index_at_589_nm_by_polarisation": {"along b": 2.84, "at 9° from c": 2.99, "nearly perpendicular to the bc plane": 3.54}, "birefringence_at_long_wavelengths": 0.567, "birefringence_at_589_nm": 0.701, "abbe_number": null, "onset_of_direct_absorption_at_1_per_μm_eV": 1.45, "onset_above_band_gap_eV": 0.26, "onset_of_direct_absorption_at_10_per_μm_eV": 1.64, "direct_absorption_at_589_nm_per_μm": 39, "efficiency_of_an_ideal_solar_cell_0.5_μm_thick_by_direct_absorption_percent": 25.8}, "ground_state": {"method": "r²SCAN+rVV10", "program": "dft", "energy_above_hull_meV_per_atom": 64, "magnetic_order": "none"}, "notes_on_the_results": {"notes": ["Every transition is moved up by 0.66 eV, which makes the least direct gap 1.32 eV, as in HSE06. The band gap in HSE06 is 1.19 eV, and without phonons nothing is absorbed between the two.", "The transition across r²SCAN+rVV10's least direct gap, at Γ, is forbidden or nearly so: its Kane energy 2|p|²/m is under 0.01 eV. The first transition at that point whose mean Kane energy is 1 eV or more lies 0.24 eV higher.", "Some polarisation reaches 1 per μm at 1.43 eV, and at 1.68 eV all of them do, a spread of 0.25 eV. The first polarisation lies at 31° from c and the last at 15° from a, 86° apart.", "Up to 8 eV, the mean ε₂, smoothed by 0.1 eV, has peaks of 11 at 2.1 eV, 2.0 at 5.8 eV and 1.3 at 7.1 eV.", "Light of 589 nm lies above the direct gap, so the index there is the real part of a complex one, which we haven't tested and which can change fast with the wavelength. The mean index doesn't rise from 656 nm to 486, where it is 3.44 and 2.02, so it has no Abbe number.", "Sunlight (AM1.5G) offers 40.3 mA/cm² above the band gap of 1.19 eV, of which a film 500 nm thick on a mirror, with no reflection at its front, absorbs 31.5 by direct transitions. With only the radiative loss of a perfect absorber with that gap, a film's efficiency would be 25.8%.", "The remaining notes are on the crystal's structure and ground state.", "In our tests on compounds of Rh, Ir, Pd, Pt or Au with oxygen or a halogen, so narrow a gap in r²SCAN+rVV10 was typically 45 to 65% narrower than HSE06's, which may itself be too wide."]}, "run_times": {"this_property": ["HSE06 single point with band energies (8 atoms, 80 k-points, bands at 8 k-points): 24 s on 16 vCPUs (Intel Xeon).", "r²SCAN+rVV10 single point with independent-particle optics (8 atoms, 150 k-points, 75-point k-mesh for the optics, 85 bands, k·p interpolation between the k-points): 70 s on 4 vCPUs (Intel Xeon).", "r²SCAN+rVV10 single point with independent-particle optics (8 atoms, 150 k-points, 1 k-point for the optics, 19 empty bands): 66 s on 4 vCPUs (Intel Xeon).", "Together these used 15 vCPU-minutes."]}}